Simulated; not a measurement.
{"formula": "C9H17NO6", "space_group": "P2_1", "property": "second-order optical susceptibility", "method": {"name": "r²SCAN perturbation theory to third order, for the electrons at low frequency with the ions held, on the structure from r²SCAN+rVV10", "program": "The DFT code, with our own scripts for the figures over directions", "known_error": "In our tests on 17 crystals with gaps over 1.5 eV in r²SCAN, a main entry was typically 15% from the one measured with infrared light and at worst 3 times it, in NaNO₂, and small entries were far rougher."}, "notes": ["The response has local fields but no excitons, and keeps r²SCAN's own gap, which is about 5.2 eV on its k-mesh, though a mesh can miss the band edges.", "d is half of χ⁽²⁾, in Voigt's notation with x along a, y along b and z normal to both. Symmetry, and Kleinman's at low frequency, gives the entries that aren't listed, and all change sign in the inverted crystal.", "A powder's d is Kurtz and Perry's root mean square over orientations, which ignores phase matching. The largest d is a size, without its sign.", "Miller's ratio is the powder's d over the cube of the mean linear susceptibility.", "The groups that contain hydrogen are held in one orientation here. In a real crystal such groups often turn or are disordered, which can average their share of the effect away.", "The remaining notes are on the crystal's structure and ground state.", "The gap in r²SCAN+rVV10 is typically 20 to 30% too narrow, by our tests."], "structure": {"cell": {"a": 4.753, "b": 16.596, "c": 6.528, "beta": 100.17}, "sites": [["C", "2a", -0.0043, 0, 0.2724], ["C", "2a", 0.0178, 0.7551, 0.1664], ["C", "2a", 0.0573, 0.1655, 0.8216], ["C", "2a", 0.1327, 0.9499, 0.6321], ["C", "2a", 0.1987, 0.2051, 0.1763], ["C", "2a", 0.2927, 0.1525, 1.0103], ["C", "2a", 0.2481, 0.9758, 0.4371], ["C", "2a", 0.3817, 0.9345, 0.8086], ["C", "2a", 0.4237, 0.2219, 0.3662], ["H", "2a", 0.0079, 0.1789, 0.2217], ["H", "2a", 0.0471, 0.8136, 0.8837], ["H", "2a", 0.0157, 1.0018, 0.6791], ["H", "2a", 0.0774, 0.2933, 0.7284], ["H", "2a", 0.1276, 0.628, 0.1647], ["H", "2a", 0.1218, 0.1506, 0.6741], ["H", "2a", 0.2319, 0.3979, 0.4794], ["H", "2a", 0.3229, 0.0899, 0.0583], ["H", "2a", 0.2465, 0.7671, 0.1961], ["H", "2a", 0.2765, 0.318, 0.0553], ["H", "2a", 0.2168, 0.4747, 1.0115], ["H", "2a", 0.3376, 0.2575, 0.4811], ["H", "2a", 0.38, 0.9093, 0.2231], ["H", "2a", 0.3805, 0.0296, 0.4763], ["H", "2a", 0.4996, 0.1738, 0.9798], ["H", "2a", 0.395, 0.7548, 0.6746], ["H", "2a", 0.4973, 0.6646, 0.5642], ["O", "2a", 0.0276, 0.4576, 0.8978], ["O", "2a", 0.0444, 0.3815, 0.4025], ["O", "2a", 0.1635, 0.5544, 0.6945], ["O", "2a", 0.3943, 0.8706, 0.9129], ["O", "2a", 0.4158, 0.9127, 0.3743], ["O", "2a", 0.4371, 0.491, 0.1621], ["N", "2a", 0.1015, 0.2805, 0.0537]], "relaxed_in": "r²SCAN+rVV10", "starting_structure": "a measured one from the Crystallography Open Database"}, "values": {"powder_d_pm_per_V": 0.26, "largest_d_with_pump_and_harmonic_polarised_alike_pm_per_V": 0.42, "light_polarised_for_that_d": "at θ = 36° from z and φ = 104° from x", "d_pm_per_V": {"d23": -0.35, "d16": 0.19, "d14": 0.1, "d22": 0.02}, "refractive_indices_for_light_polarised": {"at θ = 57° from z and φ = 180° from x": 1.539, "along b": 1.576, "at θ = 33° from z and φ = 0° from x": 1.623}, "miller_ratio_pm_per_V": 0.076}, "ground_state": {"method": "r²SCAN+rVV10", "program": "dft", "energy_above_hull_meV_per_atom": 132, "magnetic_order": "none"}, "notes_on_the_results": {"notes": ["The remaining notes are on the crystal's structure and ground state.", "Its volume ends 7% smaller than in the measured structure from which it began. The calculation leaves out thermal and zero-point expansion."]}, "run_times": {"this_property": ["r²SCAN DFPT Raman tensors and χ⁽²⁾ with their ground state (66 atoms, 12 k-points, 24-point k-mesh for the density and further k-points of its own for the field's response): 1.7 min on 16 vCPUs (Intel Xeon)."]}}